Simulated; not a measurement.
{"formula": "TiBe12", "space_group": "I4/mmm", "property": "vacancy", "of": {"defect": "Ti vacancy", "charge": 0}, "method": {"name": "r²SCAN supercell, relaxed in a fixed cell", "program": "dft", "known_error": "In 25 pure metals the vacancy's energy was 0.3 eV from the measured one on average and up to 1.1 eV off; no alloy or metallic compound was checked, and of magnetic compounds only two oxides, whose O vacancies were 0.3 and 0.9 eV too high."}, "notes": ["It is in a supercell of 104 atoms that repeats every 10.4 Å.", "In the compound the chemical potential of Ti is at most its element's, and wherever it is lower, the vacancy costs less by as much."], "caution": "Some of these results are doubtful; see the notes after them.", "structure": {"cell": {"a": 7.321, "c": 4.151}, "sites": [["Ti", "2a", 0, 0, 0], ["Be", "8f", 0.25, 0.25, 0.25], ["Be", "8i", 0.3512, 0, 0], ["Be", "8j", 0.2829, 0.5, 0]], "relaxed_in": "r²SCAN", "starting_structure": "a calculated one from the Materials Project"}, "values": {"formation_energy_with_its_atom_put_in_its_element_eV": 4.46, "the_same_with_no_atom_moved_eV": 4.66, "element_as": "ω-Ti (space group P6/mmm, lower in r²SCAN than its usual form)", "change_of_net_moment_muB": 0.0}, "ground_state": {"method": "r²SCAN", "program": "dft", "energy_above_hull_meV_per_atom": 0, "magnetic_order": "none"}, "notes_on_the_results": {"notes": ["The energy with no atom moved is rough, since it adds the gain by relaxing as found on the relaxation's coarser k-points.", "Relaxing moves the nearest atoms: 20 Be by 0.02 Å outwards on average.", "The final run's finer k-points lowered the vacancy's energy by 0.08 eV, which is included. A learned potential (PET-OMat) gave DFT its first guess. It also pushed the atoms around this vacancy to look for other minima, and the lowest that it reached in that way led DFT to a higher form. Also relaxed: the same site from a pushed guess, 0.46 eV higher (its largest move is Be's 1.61 Å). That comparison is only on the relaxation's coarser k-points."]}, "run_times": {"this_property": ["The learned potential PET-OMat, relaxations of a supercell with a vacancy (103 atoms, 1 defect position): 56 s on 16 vCPUs (AMD EPYC).", "r²SCAN relaxation in a fixed cell, 3 runs (16 k-points): from 11 s (103 atoms, 4 steps) to 19 s (103 atoms, 5 steps) on 16 vCPUs (AMD EPYC), summing to 42 s.", "r²SCAN single point, 7 runs: from 9 s (103 atoms, 16 k-points) to 30 s (103 atoms, 200 k-points) on 16 vCPUs (AMD EPYC), summing to 2.6 min.", "r²SCAN single point (13 atoms, 128 k-points): 13 s on 4 vCPUs (AMD EPYC).", "Together these used 69 vCPU-minutes.", "Its runs, timed or not, include those on the perfect crystal, but not any shared ones behind its element's energy."]}}